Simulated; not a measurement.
{"formula": "CaBi2TiO6", "space_group": "R3", "property": "refractive index and optical absorption", "method": {"name": "r²SCAN with spin–orbit coupling, by independent particles, with the shift that would give HSE06's gap without the coupling, and without excitons, local fields or phonons", "program": "dft", "known_error": "In our tests it missed 15 measured gaps of compounds of Tl, Pb or Bi by 0.4 eV on average, mostly too low, and eight refractive indices were 4% too high."}, "notes": ["Each transition is smeared by 0.1 eV, which limits how well an onset is placed.", "The onsets share the error of HSE06's gap. In our tests on 35 oxides of early transition metals to which it gave over 4 eV, HSE06's gap was always wider than the measured one, mostly an edge of absorption, by 1.0 eV on average.", "The remaining notes are on the crystal's structure and ground state.", "With spin–orbit coupling a gap in r²SCAN is usually too narrow, so it needn't be nearer the real one than the gap without."], "structure": {"cell": {"a": 5.793, "c": 14.543}, "sites": [["Ca", "3a", 0, 0, 0], ["Bi", "3a", 0, 0, 0.2214], ["Bi", "3a", 0, 0, 0.7144], ["Ti", "3a", 0, 0, 0.5031], ["O", "9b", 0.031, 0.7545, 0.6047], ["O", "9b", 0.0951, 0.3396, 0.1125]], "relaxed_in": "r²SCAN", "starting_structure": "a calculated one from the Alexandria database"}, "values": {"refractive_index_at_long_wavelengths": 2.37, "electronic_permittivity": 5.63, "refractive_index_at_589_nm": 2.5, "refractive_index_at_589_nm_by_polarisation": {"across c": 2.55, "along c": 2.39}, "birefringence_at_long_wavelengths": 0.125, "birefringence_at_589_nm": 0.164, "abbe_number": 14, "onset_of_direct_absorption_at_1_per_μm_eV": 3.58, "onset_above_band_gap_eV": 0.0, "onset_of_direct_absorption_at_10_per_μm_eV": 3.62, "direct_absorption_at_589_nm_per_μm": 0, "efficiency_of_an_ideal_solar_cell_0.5_μm_thick_by_direct_absorption_percent": 1.0}, "ground_state": {"method": "r²SCAN", "program": "dft", "energy_above_hull_meV_per_atom": 64, "magnetic_order": "none"}, "notes_on_the_results": {"notes": ["Every transition is moved up by 0.73 eV, which without the coupling would make the least direct gap 4.16 eV, as in HSE06. The coupling narrows r²SCAN's least direct gap by 0.58 eV, to 2.85 eV, which the shift makes 3.58 eV. It narrows r²SCAN's band gap by 0.52 eV, and the same change turns the 4.09 eV in HSE06 into 3.57 eV.", "Up to 11 eV, the mean ε₂, smoothed, has peaks of 7.5 at 5.8 eV and 6.9 at 7.6 eV.", "Without the coupling, by the same functional and shift, absorption would reach 1 per μm at 4.16 eV, which is 0.07 eV above its band gap of 4.09 eV; the index at 589 nm would be 2.43; the Abbe number would be 17.5; a film's efficiency would be 0.0%.", "The remaining notes are on the crystal's structure and ground state.", "Without spin–orbit coupling, a wide gap in r²SCAN of an oxide of Bi is typically within about 10% of the measured edge of absorption."]}, "run_times": {"this_property": ["r²SCAN single point (10 atoms, 4×4×4 k-mesh): 7 s on 4 vCPUs (AMD EPYC).", "HSE06 single point with band energies (10 atoms, 50 k-points, bands at 6 k-points): 22 s on 16 vCPUs (AMD EPYC).", "r²SCAN+SOC single point with band energies (10 atoms, 4×4×4 k-mesh, with a search for the band edges over many further k-points): 10 s on 16 vCPUs (AMD EPYC).", "r²SCAN+SOC single point with independent-particle optics (10 atoms, 98 k-points, 6,272-point k-mesh for the optics, 82 empty bands): 14 min on 32 vCPUs (AMD EPYC).", "r²SCAN single point with independent-particle optics (10 atoms, 98 k-points, 6,272-point k-mesh for the optics, 41 empty bands): 3.3 min on 16 vCPUs (AMD EPYC).", "r²SCAN single point with independent-particle optics (10 atoms, 5×5×5 k-mesh, 41 empty bands): 5.1 min on 4 vCPUs (AMD EPYC).", "Together these used 9.0 vCPU-hours."]}}